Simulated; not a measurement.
{"formula": "Zr4Co3Ni", "space_group": "Pmm2", "property": "electric field gradients and quadrupole couplings", "method": {"name": "r²SCAN", "program": "our DFT code", "known_error": "In our tests on 74 crystals, none a known magnet or with a U, 83 quadrupole couplings lay typically 10% from the measured ones, but small ones can be far off, and in four salts with nearly degenerate d orbitals Fe's Mössbauer splittings were mostly 1.6 to 3 times too large."}, "notes": ["The gradients are for atoms at rest. Vzz is the tensor's principal value of largest size. A coupling is the size of eQVzz/h, for the isotope's tabulated quadrupole moment Q (Stone, IAEA, INDC(NDS)-0833, 2021). A site's number counts its element's sites in the structure's order.", "The gradient at Ni is less sure than the known error says. In our repeats of gradients over 0.3 × 10²¹ V/m² that passed our other checks, our DFT code's and VASP's sizes differed by over a quarter at 17 of 48 sites of Ni and 12 of 44 of Ir, against 4% of all others.", "The gradients are those of the magnetic state, whose order, uneven filling of the orbitals or slight distortion can give a site a gradient or an asymmetry that the structure's symmetry forbids. Where it makes a site's atoms differ, the largest is given. An NQR line leaves out the hyperfine field of that order, which would split it.", "The remaining notes are on the crystal's structure and ground state.", "r²SCAN puts the magnetic metals Cr, Fe and Co too low in energy beside many of their compounds, so one that has been made can seem unstable, most of all where that element is among its competing phases.", "r²SCAN can give a metal moments that are too large, or that the real one lacks, and can choose the wrong order."], "caution": "Some of these results are doubtful; see the notes after them.", "values": {"sites": {"Zr1": {"Vzz_1e21_V_per_m2": 2.36, "asymmetry": 0.1, "isotope": "91Zr", "quadrupole_coupling_size_MHz": 10.0, "highest_NQR_line_MHz": 3.0}, "Zr2": {"Vzz_1e21_V_per_m2": -1.39, "asymmetry": 0.38, "isotope": "91Zr", "quadrupole_coupling_size_MHz": 5.9, "highest_NQR_line_MHz": 1.72}, "Zr3": {"Vzz_1e21_V_per_m2": -1.42, "asymmetry": 0.4, "isotope": "91Zr", "quadrupole_coupling_size_MHz": 6.03, "highest_NQR_line_MHz": 1.76}, "Zr4": {"Vzz_1e21_V_per_m2": -1.68, "asymmetry": 0.34, "isotope": "91Zr", "quadrupole_coupling_size_MHz": 7.17, "highest_NQR_line_MHz": 2.1}, "Co1": {"Vzz_1e21_V_per_m2": 4.4, "asymmetry": 0.35, "Vzz_axis": "along a", "isotope": "59Co", "quadrupole_coupling_size_MHz": 44.7, "highest_NQR_line_MHz": 9.46}, "Co2": {"Vzz_1e21_V_per_m2": 4.56, "asymmetry": 0.35, "Vzz_axis": "along a", "isotope": "59Co", "quadrupole_coupling_size_MHz": 46.4, "highest_NQR_line_MHz": 9.81}, "Co3": {"Vzz_1e21_V_per_m2": 4.29, "asymmetry": 0.41, "Vzz_axis": "along a", "isotope": "59Co", "quadrupole_coupling_size_MHz": 43.6, "highest_NQR_line_MHz": 9.18}, "Ni": {"Vzz_1e21_V_per_m2": -3.09, "asymmetry": 0.93, "isotope": "61Ni", "quadrupole_coupling_size_MHz": 12.1, "highest_NQR_line_MHz": 6.87}}}, "structure": {"cell": {"a": 3.234, "b": 4.196, "c": 9.657}, "sites": [["Zr", "1a", 0, 0, 0], ["Zr", "1b", 0, 0.5, 0.2822], ["Zr", "1c", 0.5, 0, 0.5008], ["Zr", "1d", 0.5, 0.5, 0.776], ["Co", "1a", 0, 0, 0.7284], ["Co", "1b", 0, 0.5, 0.5534], ["Co", "1c", 0.5, 0, 0.2222], ["Ni", "1d", 0.5, 0.5, 0.0578]], "relaxed_in": "r²SCAN", "starting_structure": "a calculated one from the Alexandria database"}, "ground_state": {"method": "r²SCAN", "program": "our DFT code", "energy_above_hull_meV_per_atom": 78, "magnetic_order": "ferrimagnetic", "kind_of_order_is_decided_in_this_method": false}, "notes_on_the_results": {"notes": ["By Löwdin's projections, Co1's d orbitals hold 7.89 electrons, and dxy + dx²−y² − (dxz + dyz)/2 − dz² is +0.06, with z along the axis of Vzz; Co2's d orbitals hold 7.90 electrons, and dxy + dx²−y² − (dxz + dyz)/2 − dz² is +0.06, with z along the axis of Vzz; Co3's d orbitals hold 7.89 electrons, and dxy + dx²−y² − (dxz + dyz)/2 − dz² is +0.07, with z along the axis of Vzz. These counts move charge from anions to cations, so they compare only between sites with like neighbours, and to about 0.03 electron. A positive imbalance makes Vzz more positive, but uneven p orbitals, which aren't counted, often outweigh it.", "At Zr1, Zr2, Zr3, Zr4 and Ni, a coarser mesh of k-points may change the gradient by up to a quarter, or by 0.04 × 10²¹ V/m² where it is small.", "Where the asymmetry is near 1, Vzz's sign and axis say little.", "The remaining notes are on the crystal's structure and ground state.", "The magnetic order is undecided, since the lowest states are too close to rank with confidence."]}, "run_times": {"this_property": ["Our DFT code, r²SCAN single point with electric field gradients, 2 runs (8 atoms, spin-polarised): 1.9 min (1,430 k-points) and 3.2 min (3,024 k-points) on 16 vCPUs (AMD EPYC).", "Our DFT code, r²SCAN single point (8 atoms, 672 k-points, spin-polarised): 66 s on 16 vCPUs (AMD EPYC).", "Together these used 1.7 vCPU-hours."]}}